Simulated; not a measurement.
{"guest": "W", "face": "Ru(10-15)", "about": "W in place of Ru, from the face inwards. That bears on whether it gathers at the face of a growing film of Ru, or is buried in it. The face was cut from the crystal with a = 2.71, c = 4.28 Å. It has narrow (0001) terraces, between steps of both close-packed sorts.", "method": "Plane-wave PAW DFT in VASP 6.6.1, with its usual datasets at 450 eV. rev-vdW-DF2 made the structures, from the proposals of the learned potential PET-MAD. RPBE, BEEF-vdW and r²SCAN+rVV10 are single points on those, with all lengths scaled to each one's own lattice. The face is an ideal one, in a small cell with no other defect, and energies are electronic unless they say otherwise. The slab is Ru78, 9.6 Å thick with its lowest 21 atoms held, in a cell of 1.01 nm² by 23.3 Å. Its k-mesh is 2×3 shifted for structures and 3×4 shifted for energies, which are extrapolated from a Gaussian smearing of 0.2 eV, and have a dipole correction. The slab's runs have no spin, and each state was tested for a magnet from one start in rev-vdW-DF2. Against rev-vdW-DF2's, lengths are +0.9% in RPBE, +0.8% in BEEF-vdW, -0.3% in r²SCAN+rVV10. The guest is counted from solid W, and the atom that it replaces from solid Ru.", "search": "One Ru atom was replaced in each of 4 of its planes. At each site, PET-MAD relaxed 32 starts up to 1.5 Å off the site, and DFT the lowest one or two that stayed within 2.4 Å of it and left the other atoms on theirs. Any structure in which whole planes of the film had slid was set aside, even if lower, since these values are for the unfaulted film. The guest may be lower between the atoms, on top of the face, or where a neighbour has filled the site, none of which is sought here, and nor is any barrier.", "known_errors": ["Our check against measurements, mostly quoted ones, had only lone atoms in pure metals, with no halogen and only two on a lattice site. It added the interstitials' zero-point energies. For the deepest H's energy against the enthalpy of solution in the bulk, in 14 cases (H), rev-vdW-DF2 was off by a mean 0.11 eV (24% of their mean size), and by 21% in the changes between them, which met our mark. The first figure is 42% in RPBE, 52% in BEEF-vdW and 23% in r²SCAN+rVV10. For the face's state against the deepest, beside the enthalpy of segregation, in 15 cases (C, S, Si and H), rev-vdW-DF2 was off by a mean 0.29 eV (23% of their mean size), and by 56% in the changes between them, which missed our mark. The first figure is 25% in RPBE, 25% in BEEF-vdW and 30% in r²SCAN+rVV10. Those on a lattice site were off by 0.70 eV (50%) and 0.75 eV (79%), against measurements that we had marked beforehand as weak.", "In random samples, the differences between a case's states and tops moved by a mean 0.01 eV (1% of their mean size) and at most 0.10 eV, in 174 cases, with two more k-points each way in rev-vdW-DF2. Lone atoms' formation energies then moved by a mean 0.01 eV (1% of their mean size) and at most 0.14 eV, in 171 cases. The Bader charges' grid wasn't tested.", "Our DFT code, a second code with its own datasets, differed on the energies between states and tops by a mean 0.02 eV (1% of their mean size) and at most 0.14 eV, in 122 cases, and in r²SCAN+rVV10 by a mean 0.02 eV (1% of their mean size) and at most 0.15 eV, in 122 cases. It didn't repeat the formation energies.", "On lattice sites, a larger slab moved those differences in rev-vdW-DF2 by a mean 0.11 eV (13% of their mean size) and at most 0.53 eV, in 18 cases, and the formation energies by a mean 0.09 eV (5% of their mean size) and at most 0.59 eV, in 20 cases.", "Between the atoms, a larger slab moved those differences in rev-vdW-DF2 by a mean 0.08 eV (4% of their mean size) and at most 0.37 eV, in 9 cases, and the formation energies by a mean 0.05 eV (4% of their mean size) and at most 0.20 eV, in 9 cases.", "With three times the starts, on the same potential, 1 of 119 states and 1 of 15 tops were new or over 0.05 eV lower."], "sites": [{"site_under_the_outermost_atoms_Å": 0.0, "the_guest_lies": "in the site", "formation_energy_eV": {"rev-vdW-DF2": 0.01, "RPBE": 0.1, "BEEF-vdW": 0.16, "r²SCAN+rVV10": 0.06, "range": "0.15 eV, of values near zero", "signs": "too near zero to tell"}, "energy_over_that_at_3.9_Å_eV": {"rev-vdW-DF2": 0.36, "RPBE": 0.45, "BEEF-vdW": 0.5, "r²SCAN+rVV10": 0.37, "range": "0.14 eV, 33% of their mean size", "signs": "agree"}, "in_rev-vdW-DF2": {"move_off_the_site_Å": 0.05, "height_over_the_clean_face's_outermost_atoms_Å": -0.03, "nearest_neighbours_Å": {"Ru": [2.49, 2.56, 2.56, 2.66, 2.66, 2.71, 2.71]}, "bader_charge_e": 0.6, "largest_move_of_a_film_atom_Å": 0.04, "it_and_its_neighbours_Å": "W 0.00 0.00 -0.03; Ru 0.72 0.08 -2.41; Ru -1.37 -1.52 -1.57; Ru -1.66 1.19 -1.57; Ru 2.30 -1.11 -0.74; Ru 2.01 1.59 -0.74; Ru -0.24 2.70 0.02; Ru 0.34 -2.69 0.02"}}, {"site_under_the_outermost_atoms_Å": 0.8, "the_guest_lies": "in the site", "formation_energy_eV": {"rev-vdW-DF2": -0.29, "RPBE": -0.23, "BEEF-vdW": -0.2, "r²SCAN+rVV10": -0.26, "range": "0.09 eV, 37% of their mean size", "signs": "agree"}, "energy_over_that_at_3.9_Å_eV": {"rev-vdW-DF2": 0.06, "RPBE": 0.11, "BEEF-vdW": 0.14, "r²SCAN+rVV10": 0.05, "range": "0.09 eV, of values near zero", "signs": "agree"}, "in_rev-vdW-DF2": {"move_off_the_site_Å": 0.02, "height_over_the_clean_face's_outermost_atoms_Å": -0.74, "nearest_neighbours_Å": {"Ru": [2.58, 2.58, 2.59, 2.61, 2.62, 2.72, 2.72, 2.73, 2.73]}, "bader_charge_e": 0.73, "largest_move_of_a_film_atom_Å": 0.03, "it_and_its_neighbours_Å": "W 0.00 0.00 -0.74; Ru 0.78 0.08 -3.20; Ru -1.56 1.19 -2.41; Ru -1.27 -1.50 -2.41; Ru -2.24 1.10 0.03; Ru -1.96 -1.56 0.03; Ru 2.37 -1.11 -1.47; Ru 2.08 1.60 -1.47; Ru -0.28 2.72 -0.74; Ru 0.30 -2.72 -0.74"}}, {"site_under_the_outermost_atoms_Å": 2.3, "the_guest_lies": "in the site", "formation_energy_eV": {"rev-vdW-DF2": -0.61, "RPBE": -0.6, "BEEF-vdW": -0.6, "r²SCAN+rVV10": -0.59, "range": "0.02 eV, 3% of their mean size", "signs": "agree"}, "energy_over_that_at_3.9_Å_eV": {"rev-vdW-DF2": -0.26, "RPBE": -0.26, "BEEF-vdW": -0.26, "r²SCAN+rVV10": -0.28, "range": "0.02 eV, 8% of their mean size", "signs": "agree"}, "in_rev-vdW-DF2": {"move_off_the_site_Å": 0.04, "height_over_the_clean_face's_outermost_atoms_Å": -2.25, "nearest_neighbours_Å": {"Ru": [2.53, 2.53, 2.59, 2.68, 2.69, 2.71, 2.71, 2.72, 2.72, 2.72, 2.74, 2.74]}, "bader_charge_e": 0.9, "largest_move_of_a_film_atom_Å": 0.04, "it_and_its_neighbours_Å": "W 0.00 0.00 -2.25; Ru -0.12 1.36 -0.12; Ru 0.17 -1.35 -0.11; Ru 2.17 0.23 -0.86; Ru -1.63 1.19 -4.03; Ru -1.33 -1.52 -4.03; Ru 0.29 -2.70 -2.28; Ru 2.04 1.59 -3.08; Ru 0.72 0.07 -4.87; Ru -0.29 2.70 -2.28; Ru 2.33 -1.12 -3.09; Ru -2.08 -1.59 -1.45; Ru -2.38 1.10 -1.45"}}, {"site_under_the_outermost_atoms_Å": 3.9, "the_guest_lies": "in the site", "formation_energy_eV": {"rev-vdW-DF2": -0.35, "RPBE": -0.34, "BEEF-vdW": -0.34, "r²SCAN+rVV10": -0.31, "range": "0.04 eV, 12% of their mean size", "signs": "agree"}, "in_rev-vdW-DF2": {"move_off_the_site_Å": 0.03, "height_over_the_clean_face's_outermost_atoms_Å": -3.86, "nearest_neighbours_Å": {"Ru": [2.66, 2.67, 2.67, 2.68, 2.68, 2.7, 2.71, 2.72, 2.72, 2.72, 2.72, 2.72]}, "bader_charge_e": 0.82, "largest_move_of_a_film_atom_Å": 0.04, "it_and_its_neighbours_Å": "W 0.00 0.00 -3.86; Ru 2.21 0.24 -2.40; Ru -1.62 1.19 -5.62; Ru -1.33 -1.51 -5.62; Ru -0.18 1.33 -1.55; Ru 0.11 -1.34 -1.55; Ru 0.73 0.08 -6.46; Ru -0.31 2.70 -3.88; Ru 0.28 -2.70 -3.88; Ru -2.36 1.10 -3.08; Ru -2.07 -1.58 -3.08; Ru 2.05 1.59 -4.68; Ru 2.34 -1.12 -4.68"}}], "run_times": ["rev-vdW-DF2 single points on a crystal at several volumes in VASP, 2 runs (1 to 2 atoms): 370 to 403 s each on 16 vCPUs (AMD EPYC).", "RPBE single points on a crystal at several volumes in VASP, 2 runs (1 to 2 atoms): 21 to 45 s each on 16 vCPUs (AMD EPYC).", "BEEF-vdW single points on a crystal at several volumes in VASP, 2 runs (1 to 2 atoms): 228 to 384 s each on 16 vCPUs (AMD EPYC, Intel Xeon).", "r²SCAN+rVV10 single points on a crystal at several volumes in VASP, 2 runs (1 to 2 atoms): 94 to 132 s each on 16 vCPUs (AMD EPYC).", "a search with the learned potential PET-MAD, 5 runs (78 atoms): 51 to 81 s each on 16 vCPUs (AMD EPYC).", "rev-vdW-DF2 relaxation of a slab in VASP, with the learned potential PET-MAD choosing the steps, 6 runs (78 atoms): 1,384 to 2,507 s each on 16 vCPUs (AMD EPYC, Intel Xeon).", "rev-vdW-DF2 single point on a slab in VASP, with Bader's charges by critic2, 5 runs (78 atoms): 1,188 to 1,845 s each on 16 vCPUs (AMD EPYC, Intel Xeon).", "RPBE, BEEF-vdW and r²SCAN+rVV10 single points on a slab in VASP, 5 runs (78 atoms): 6,057 to 9,181 s each on 16 vCPUs (AMD EPYC, Intel Xeon).", "rev-vdW-DF2 test for spin in VASP, 5 runs (78 atoms): 2,540 to 4,250 s each on 16 vCPUs (AMD EPYC, Intel Xeon)."]}